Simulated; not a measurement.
{"formula": "SrSb2S4", "space_group": "Cc", "property": "refractive index and optical absorption", "method": {"name": "r²SCAN+rVV10 by independent particles, moved to HSE06's gap, without excitons, local fields, phonons or spin–orbit coupling", "program": "dft", "known_error": "In our tests on 54 crystals with direct gaps over 1.2 eV, it missed the refractive index measured below the gap by 3% on average, while Abbe numbers were about a quarter too high, and absorption near the edge was often only half the measured."}, "notes": ["If p, d or f levels of Sb form a band edge, spin–orbit coupling mixes them, which can brighten a weak or forbidden transition, though not one that parity forbids, and can shrink the spread between polarisations.", "The onsets share the error of HSE06's gap. In our tests on 150 semiconductors to which it gave 1 to 4 eV, HSE06 missed the measured gap by 0.3 eV on average, and was up to about 1 eV too narrow in ionic ones.", "Coordinates of k are in the reciprocal axes of the conventional cell.", "The remaining notes are on the crystal's structure and ground state.", "The gap in r²SCAN+rVV10 is typically 20 to 30% too narrow, by our tests."], "caution": "Some of these results are doubtful; see the notes after them.", "structure": {"cell": {"a": 8.847, "b": 12.286, "c": 7.876, "beta": 123.42}, "sites": [["Sr", "4a", 0, 0.1253, 0], ["Sb", "4a", 0.0154, 0.4885, 0.2365], ["Sb", "4a", 0.3263, 0.2528, 0.8477], ["S", "4a", 0.1117, 0.2628, 0.3647], ["S", "4a", 0.2446, 0.0547, 0.7671], ["S", "4a", 0.2733, 0.4795, 0.087], ["S", "4a", 0.4119, 0.1942, 0.2023]], "relaxed_in": "r²SCAN+rVV10", "starting_structure": "a calculated one from the Alexandria database"}, "values": {"refractive_index_at_long_wavelengths": 2.86, "electronic_permittivity": 8.18, "refractive_index_at_589_nm": 3.23, "refractive_index_at_589_nm_by_polarisation": {"at 56° from c": 3.12, "along b": 3.22, "at 22° from a": 3.34}, "birefringence_at_long_wavelengths": 0.125, "birefringence_at_589_nm": 0.223, "abbe_number": null, "onset_of_direct_absorption_at_1_per_μm_eV": 2.45, "onset_above_band_gap_eV": 0.16, "onset_of_direct_absorption_at_10_per_μm_eV": 2.69, "direct_absorption_at_589_nm_per_μm": 0, "efficiency_of_an_ideal_solar_cell_0.5_μm_thick_by_direct_absorption_percent": 12.7}, "ground_state": {"method": "r²SCAN+rVV10", "program": "dft", "energy_above_hull_meV_per_atom": 69, "magnetic_order": "none"}, "notes_on_the_results": {"notes": ["Every transition is moved up by 0.43 eV, which makes the least direct gap 2.37 eV, as in HSE06. The band gap in HSE06 is 2.29 eV, and without phonons nothing is absorbed between the two.", "The transition across r²SCAN+rVV10's least direct gap, at a point near k = (0.35, 0.42, −0.41), is weak: its Kane energy 2|p|²/m is 0.29 eV, as a mean over polarisations. The first transition at that point whose mean Kane energy is 1 eV or more lies 0.31 eV higher.", "Some polarisation reaches 1 per μm at 2.39 eV, and at 2.55 eV all of them do, a spread of 0.16 eV. The first polarisation lies at 14° from a and the last along b, 90° apart.", "Up to 9 eV, the mean ε₂, smoothed by 0.1 eV, has a peak of 14 at 4.6 eV.", "The mean index rises by 0.5467 from 656 to 486 nm, for an Abbe number of 4.1, which doesn't count, since the crystal absorbs at or near those wavelengths.", "Sunlight (AM1.5G) offers 9.1 mA/cm² above the band gap of 2.29 eV, of which a film 500 nm thick on a mirror, with no reflection at its front, absorbs 7.0 by direct transitions. With only the radiative loss of a perfect absorber with that gap, a film's efficiency would be 12.7%.", "Spin–orbit coupling, which is left out, narrows the least direct gap by 0.07 eV, and may move the onsets by as much.", "The remaining notes are on the crystal's structure and ground state.", "The crystal lies 69 meV per atom above another structure of this formula, one built by analogy with a form of BaSb₂S₄, in space group P2_1/c."]}, "run_times": {"this_property": ["HSE06 single point with band energies (14 atoms, 3×3×3 k-mesh, bands at 9 k-points): 79 s on 16 vCPUs (Intel Xeon).", "r²SCAN+rVV10 single point with independent-particle optics (14 atoms, 60 k-points, 139 bands, k·p interpolation between the k-points): 2.8 min on 4 vCPUs (Intel Xeon).", "r²SCAN+rVV10 single point with independent-particle optics (14 atoms, 60 k-points, 1 k-point for the optics, 35 empty bands): 1.9 min on 4 vCPUs (Intel Xeon).", "Together these used 40 vCPU-minutes."]}}